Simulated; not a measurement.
{"formula": "LiGaTe2", "space_group": "I-42d", "property": "the gap in a hybrid made for molecules, with unscreened exchange at long range", "method": {"name": "a long-range corrected hybrid, starting from the crystal as relaxed in r²SCAN+rVV10", "program": "dft", "settings": {"hybrid": "LC-wPBE"}, "run_in": "LC-ωPBE", "as_run": ["The DFT code calculated the crystal as relaxed in r²SCAN+rVV10, with no atom moved, in LC-ωPBE, which has no exact exchange at short range and 100% at long range, on PBE."], "in_general": "CAM-B3LYP (Yanai et al., 2004) and LC-ωPBE (Vydrov and Scuseria, 2006) lack a crystal's screening. Spin–orbit coupling and zero-point motion are left out. Allowing for those, in our tests CAM-B3LYP's gaps were 1 to 3 eV too wide in semiconductors and main-group oxides, and LC-ωPBE's 4 to 5, reaching 5 and 7 with partly filled d shells. CAM-B3LYP was within about 1 eV in alkali halides and alkaline-earth fluorides. The DFT code gives the levels and the moments. Our own scripts find the band edges, taking levels between the k-mesh's points from a like hybrid of shorter range.", "caveats": ["Spin–orbit coupling, which is left out, may narrow this gap. In our tests on 257 tellurides, pooled over methods from PBE and r²SCAN to hybrids and G₀W₀, it took 0.2 eV off the gap in the median, and up to 0.6."]}, "notes": ["The DFT code calculated the crystal as relaxed in r²SCAN+rVV10, with no atom moved, in LC-ωPBE, which has no exact exchange at short range and 100% at long range, on PBE."], "values": {"band_gap_by_LC-ωPBE_in_eV": 6.82}, "structure": {"cell": {"a": 6.335, "c": 11.754}, "sites": [["Li", "4a", 0, 0, 0], ["Ga", "4b", 0, 0, 0.5], ["Te", "8d", 0.2654, 0.25, 0.125]], "relaxed_in": "r²SCAN+rVV10", "starting_structure": "a calculated one from the Materials Project"}, "notes_on_the_results": {"notes": ["Band gap (LC-ωPBE): 6.82 eV, indirect, from Γ to the zone-boundary point k = (0, 0, 1). The least direct gap is 7.06 eV, at Γ. Spin–orbit coupling, which is left out, may narrow this gap. In our tests on 257 tellurides, pooled over methods from PBE and r²SCAN to hybrids and G₀W₀, it took 0.2 eV off the gap in the median, and up to 0.6. r²SCAN+rVV10's own gap is 2.02 eV, and its least direct gap is 2.23 eV. Here k is in the reciprocal axes of the conventional cell."]}, "run_times": {"this_calculation": ["LC-ωPBE single point (8 atoms, 75 k-points): 58 s on 16 vCPUs (Intel Xeon).", "The DFT code, double-range-separated hybrid single point with band energies (8 atoms, 75 k-points, bands at 4 k-points): 59 s on 16 vCPUs (AMD EPYC).", "Together these used 31 vCPU-minutes."]}}